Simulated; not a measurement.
{"series": "The Σ89 (850)[001] symmetric tilt boundary in fcc crystals", "what_changes": "the crystal", "about": "These values are gathered from the members' own records, and the series may have further members that aren't given here. A pair of members is compared in the methods that have both. The methods disagree on it if two put it in opposite orders, each by more than any stated margin, and it's otherwise too close to tell if one is within that margin. Signs are counted likewise. A percentage is null where the mean size is within the margin. Agreement between methods doesn't show that they're right.", "quantities": [{"quantity": "the boundary's energy, in J/m²", "methods_and_checks": ["DFT at 0 K in the DFT code, on the lowest form that a search with potentials found, but for any that was set aside. r²SCAN relaxed it, and PBEsol and RPBE are single points, scaled to their own bulk volumes. The parted faces keep the boundary's repeat, with no larger reconstruction, and may keep part of the boundary. This sort missed its lab check, of clean boundaries in metals. The median of three of our higher-energy boundaries stood for a polycrystal. The energies were measured hot, and ours are at 0 K. Works of separation are unchecked."], "members": [{"member": "Al", "r²SCAN": 0.632, "PBEsol": 0.541, "RPBE": 0.478}, {"member": "Cu", "r²SCAN": 0.908, "PBEsol": 0.951, "RPBE": 0.743}, {"member": "Ir", "r²SCAN": 2.013, "PBEsol": 2.156, "RPBE": 1.829}, {"member": "Rh", "r²SCAN": 1.616, "PBEsol": 1.766, "RPBE": 1.443}], "agreement": {"margin": 0.02, "all methods": {"on_each_member's_sign": {"agree": 4, "disagree": 0}, "on_each_pair's_order": {"agree": 6, "disagree": 0}}, "PBEsol against r²SCAN": {"on_each_member's_sign": {"agree": 4, "disagree": 0}, "on_each_pair's_order": {"agree": 6, "disagree": 0}, "mean_difference": 0.0613, "mean_absolute_difference_as_percent_of_the_mean_size": 8.3, "mean_absolute_difference_in_changes_between_members_as_percent_of_their_mean_size": 17.0}, "RPBE against r²SCAN": {"on_each_member's_sign": {"agree": 4, "disagree": 0}, "on_each_pair's_order": {"agree": 6, "disagree": 0}, "mean_difference": -0.169, "mean_absolute_difference_as_percent_of_the_mean_size": 13.1, "mean_absolute_difference_in_changes_between_members_as_percent_of_their_mean_size": 2.0}}}, {"quantity": "the work of separation, in J/m²", "methods_and_checks": ["DFT at 0 K in the DFT code, on the lowest form that a search with potentials found, but for any that was set aside. r²SCAN relaxed it, and PBEsol and RPBE are single points, scaled to their own bulk volumes. The parted faces keep the boundary's repeat, with no larger reconstruction, and may keep part of the boundary. This sort missed its lab check, of clean boundaries in metals. The median of three of our higher-energy boundaries stood for a polycrystal. The energies were measured hot, and ours are at 0 K. Works of separation are unchecked."], "members": [{"member": "Al", "r²SCAN": 1.7, "PBEsol": 1.86, "RPBE": 1.41}, {"member": "Cu", "r²SCAN": 2.92, "PBEsol": 3.08, "RPBE": 2.05}, {"member": "Ir", "r²SCAN": 4.59, "PBEsol": 4.89, "RPBE": 3.73}, {"member": "Rh", "r²SCAN": 3.91, "PBEsol": 4.28, "RPBE": 3.08}], "agreement": {"margin": 0.04, "all methods": {"on_each_member's_sign": {"agree": 4, "disagree": 0}, "on_each_pair's_order": {"agree": 6, "disagree": 0}}, "PBEsol against r²SCAN": {"on_each_member's_sign": {"agree": 4, "disagree": 0}, "on_each_pair's_order": {"agree": 6, "disagree": 0}, "mean_difference": 0.248, "mean_absolute_difference_as_percent_of_the_mean_size": 7.5, "mean_absolute_difference_in_changes_between_members_as_percent_of_their_mean_size": 8.0}, "RPBE against r²SCAN": {"on_each_member's_sign": {"agree": 4, "disagree": 0}, "on_each_pair's_order": {"agree": 6, "disagree": 0}, "mean_difference": -0.713, "mean_absolute_difference_as_percent_of_the_mean_size": 21.7, "mean_absolute_difference_in_changes_between_members_as_percent_of_their_mean_size": 18.3}}}, {"quantity": "the excess volume, in Å³/Å²", "methods_and_checks": ["DFT at 0 K in the DFT code, on the lowest form that a search with potentials found, but for any that was set aside. r²SCAN relaxed it, and PBEsol and RPBE are single points, scaled to their own bulk volumes. The parted faces keep the boundary's repeat, with no larger reconstruction, and may keep part of the boundary. This sort missed its lab check, of clean boundaries in metals. The median of three of our higher-energy boundaries stood for a polycrystal. The energies were measured hot, and ours are at 0 K. Works of separation are unchecked."], "members": [{"member": "Al", "r²SCAN": 0.43}, {"member": "Cu", "r²SCAN": 0.27}, {"member": "Ir", "r²SCAN": 0.41}, {"member": "Rh", "r²SCAN": 0.34}]}]}